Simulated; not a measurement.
{"reaction": "Pd(thd)2 → Pd(thd) + thd", "what": "Loss of thd from bis(2,2,6,6-tetramethyl-3,5-heptanedionato)palladium as a radical, in the gas", "ligands": {"thd": "2,2,6,6-tetramethyl-3,5-heptanedionato"}, "about": "Each species is calculated as one uncharged molecule in vacuum, in its lowest form found, whatever its form in a real solid, liquid or vapour. Molecules are chosen to fill series, and some have never been made.", "series": ["Loss of thd from M(thd)2 as a radical, in the gas", "Loss of X from PdX2 as a radical, in the gas"], "method": {"program": "The DFT code, in Gaussian basis sets, with all electrons and scalar relativity (X2C).", "structures": "Shapes, conformers and spins were searched with the learned potential OrbMol-v2. The lowest few of each spin were then relaxed in PBE0-D3(BJ), which also gave the harmonic vibrations. That used x2c-TZVPPall on C and H, and the energies' basis on other atoms.", "energies": "Single points on those structures, each with a search for lower electronic states, in x2c-TZVPPall (quadruple zeta from K on) with added diffuse functions, and with no counterpoise correction. Open shells are unrestricted, and so is a singlet where that lowers it. Each species has the spin that is lowest in ωB97M-V, which is the main method. ωB97M(2) is a double hybrid. Its second-order term can fail badly for a partly filled d shell, above all in the first row.", "thermal_terms": "An ideal gas at 1 bar, of rigid rotors with PBE0-D3(BJ)'s unscaled harmonic vibrations. The entropy of modes under about 100 cm⁻¹ is damped by Grimme's formula. Only one conformer counts, so entropies and free energies of floppy molecules are rough. All the methods share these terms, and the spin–orbit shift.", "charges_and_bond_orders": "Intrinsic charges and spin populations come from the DFT code's own form of intrinsic atomic orbitals, and bond orders are Wiberg–Mayer indices in similar orbitals.", "spin_orbit_coupling": "Its shift is that of self-consistent two-component PBE0, in a triple-zeta basis with spin–orbit core potentials on heavy atoms. A light degenerate radical has its first-order lowering instead, and a free F, Cl or Br atom has its hydride's shift plus that lowering (an atom's from the DFT code's built-in PBE atom)."}, "check_against_measurements": "This reaction counts as unchecked, as the check had too few cases like it. On 30 measured transition metals' bond enthalpies (nearly all to F, Cl or methyl, and none of them to Zr or Hf), ωB97M-V is off by a mean of 18 kJ/mol (4.8%), and passes the marks that were set beforehand.", "check_of_the_search": "Of 139 random reactions that were searched again, with 2.5 times the effort and other random starts, 0 of 263 species and 2 of 32 saddles came out over 4 kJ/mol lower. The largest fall in a barrier was 41 kJ/mol (13%). The reaction enthalpies moved by a mean of 0.1 kJ/mol (0.04%). That leaves out 1 whose repeat hadn't ended.", "products_less_reactants": {"enthalpy_at_298_K_kJ_per_mol": {"ωB97M-V": 341.7, "PBE0-D3(BJ)": 351.5, "r²SCAN-D4": 382.5, "ωB97M(2)": 377.8}, "agreement": "The 4 values agree on its sign. They span 41 kJ/mol, or 12% of ωB97M-V's.", "its_parts_kJ_per_mol": {"ωB97M-V electronic energy": 355.4, "spin–orbit shift": -0.1, "PBE0-D3(BJ) zero-point energy": -16.5, "heating to 298 K": 2.9}, "PBE0-D3(BJ)_entropy_at_298_K_J_per_mol_K": 259, "ωB97M-V_Gibbs_energy_at_1_bar_kJ_per_mol": {"298 K": 265, "500 K": 210, "700 K": 157}, "D3(BJ)_dispersion's_part_of_PBE0's_value_kJ_per_mol": 18.4}, "the_broken_bond_in_PBE0-D3(BJ)": {"ligand": "thd", "binds": "by 2 of its 2 possible donor atoms", "distances_Å": {"Pd–O": [1.972, 1.972]}, "sum_of_those_bonds'_orders": 0.8, "ligand's_intrinsic_charge_e": -0.44, "ligand's_Bader_charge_e": -0.5, "electronic_energy_to_part_the_unrelaxed_fragments_kJ_per_mol": 425, "their_relaxation_afterwards_kJ_per_mol": {"the rest": -10, "the ligand": -50}}, "ceilings_on_the_rate": {"method": "A rough ceiling, as no path was searched: the equilibrium constant, times the rate at which the two products would rejoin if every collision of hard spheres 5 Å across did so, and at most kT/h. A barrier to rejoining, a change of spin or the need to line up makes the real rate lower, perhaps by powers of ten. It's the forward rate alone, in the high-pressure limit, so a small molecule at a reactor's pressure can be far slower, and a surface far faster. The rates aren't checked against measurements, and an error of 10 kJ/mol changes one 8-fold at 300 °C. The methods share their entropies, whose error can be tenfold too, and isn't in the spread.", "200 °C": {"log10_of_the_rate_per_s": {"ωB97M-V": -14.5, "PBE0-D3(BJ)": -15.6, "r²SCAN-D4": -19.0, "ωB97M(2)": -18.5}, "spread_across_methods_in_powers_of_ten": 4.5, "in_ωB97M-V": {"set_by": "the products' parting", "ΔH_kJ_per_mol": 341, "log10_of_the_prefactor_of_exp(−ΔH/RT)_per_s": 23.2}}, "300 °C": {"log10_of_the_rate_per_s": {"ωB97M-V": -7.9, "PBE0-D3(BJ)": -8.8, "r²SCAN-D4": -11.6, "ωB97M(2)": -11.2}, "spread_across_methods_in_powers_of_ten": 3.7, "in_ωB97M-V": {"set_by": "the products' parting", "ΔH_kJ_per_mol": 340, "log10_of_the_prefactor_of_exp(−ΔH/RT)_per_s": 23.2}}, "400 °C": {"log10_of_the_rate_per_s": {"ωB97M-V": -3.2, "PBE0-D3(BJ)": -4.0, "r²SCAN-D4": -6.4, "ωB97M(2)": -6.0}, "spread_across_methods_in_powers_of_ten": 3.2, "in_ωB97M-V": {"set_by": "the products' parting", "ΔH_kJ_per_mol": 339, "log10_of_the_prefactor_of_exp(−ΔH/RT)_per_s": 23.1}}}, "species": [{"species": "Pd(thd)2", "name": "bis(2,2,6,6-tetramethyl-3,5-heptanedionato)palladium", "formula": "C22H38O4Pd", "spin": "singlet", "spins_tried": ["singlet", "triplet"], "starts_relaxed": {"by the learned potential": 54, "by DFT, until clearly higher": 4}, "in_PBE0-D3(BJ)": {"bonds_to_the_centre": [{"ligand": "thd", "count": 2, "binds": "by 2 of its 2 possible donor atoms", "distances_Å": {"Pd–O": [1.972, 1.972]}, "sum_of_those_bonds'_orders": 0.8, "ligand's_intrinsic_charge_e": -0.44}], "angles_degrees": {"O–Pd–O": [86, 94, 180]}, "centre's_charge_e": {"intrinsic": 0.88, "Bader": 1.0}, "dipole_moment_D": 0.0, "highest_filled_level_eV": -6.15, "orbital_gap_eV": 5.0, "zero_point_energy_kJ_per_mol": 1488.0, "entropy_at_298_K_J_per_mol_K": 801, "strongest_harmonic_infrared_bands_[cm⁻¹,km/mol]": [[1489, 361], [1564, 799], [1622, 993], [3048, 310], [3122, 309]], "atoms_Å": "Pd 0.000 0.000 0.000; C -4.148 2.092 0.372; C -4.169 0.578 0.602; C -4.148 0.288 2.106; C -5.438 -0.005 -0.005; C -2.882 0.005 0.006; O -1.836 0.495 0.521; C -2.923 -0.961 -1.002; C -1.815 -1.548 -1.617; C -1.987 -2.600 -2.714; C -3.442 -2.914 -3.038; C -1.288 -3.878 -2.241; C -1.292 -2.071 -3.971; O -0.603 -1.298 -1.356; H -3.255 2.536 0.811; H -5.028 2.547 0.831; H -4.161 2.326 -0.694; H -5.029 0.729 2.578; H -4.161 -0.787 2.298; H -3.255 0.708 2.567; H -5.507 0.196 -1.076; H -5.506 -1.083 0.152; H -6.305 0.454 0.474; H -3.894 -1.279 -1.335; H -3.975 -3.314 -2.174; H -3.477 -3.669 -3.826; H -3.977 -2.034 -3.401; H -1.345 -4.640 -3.022; H -1.765 -4.276 -1.343; H -0.240 -3.683 -2.016; H -1.772 -1.158 -4.330; H -1.349 -2.818 -4.766; H -0.244 -1.852 -3.769; C 5.438 0.004 0.006; C 4.169 -0.576 -0.604; C 4.149 -0.279 -2.106; C 4.146 -2.090 -0.381; C 2.882 -0.004 -0.006; O 1.836 -0.497 -0.520; C 2.923 0.961 1.002; C 1.815 1.550 1.615; C 1.987 2.600 2.714; C 3.442 2.913 3.040; C 1.292 2.069 3.971; C 1.289 3.878 2.244; O 0.603 1.301 1.354; H 5.505 -0.201 1.076; H 6.305 -0.455 -0.473; H 5.508 1.082 -0.147; H 4.163 0.797 -2.293; H 5.029 -0.718 -2.580; H 3.256 -0.697 -2.570; H 3.253 -2.532 -0.821; H 5.027 -2.544 -0.841; H 4.159 -2.330 0.685; H 3.894 1.280 1.335; H 3.477 3.667 3.828; H 3.977 2.032 3.401; H 3.975 3.314 2.176; H 1.771 1.155 4.328; H 0.244 1.851 3.768; H 1.348 2.815 4.767; H 1.345 4.639 3.026; H 1.766 4.278 1.346; H 0.241 3.684 2.018"}}, {"species": "Pd(thd)", "name": "(2,2,6,6-tetramethyl-3,5-heptanedionato)palladium", "formula": "C11H19O2Pd", "spin": "doublet", "⟨S²⟩_in_ωB97M-V": 0.753, "spins_tried": ["doublet", "quartet"], "starts_relaxed": {"by the learned potential": 42, "by DFT, until clearly higher": 3}, "in_PBE0-D3(BJ)": {"bonds_to_the_centre": [{"ligand": "thd", "count": 1, "binds": "by 2 of its 2 possible donor atoms", "distances_Å": {"Pd–O": [2.047, 2.047]}, "sum_of_those_bonds'_orders": 0.8, "ligand's_intrinsic_charge_e": -0.56}], "angles_degrees": {"O–Pd–O": [96]}, "centre's_charge_e": {"intrinsic": 0.55, "Bader": 0.58}, "centre's_intrinsic_spin_population": 0.74, "dipole_moment_D": 0.07, "highest_filled_level_eV": -5.94, "orbital_gap_eV": 3.97, "zero_point_energy_kJ_per_mol": 740.7, "entropy_at_298_K_J_per_mol_K": 538, "strongest_harmonic_infrared_bands_[cm⁻¹,km/mol]": [[1466, 297], [1485, 171], [1556, 386], [1619, 303], [3120, 169]], "atoms_Å": "Pd 0.000 0.000 0.000; C -2.807 3.935 2.556; C -2.653 3.148 1.261; C -2.338 4.120 0.121; C -3.964 2.417 0.962; C -1.536 2.095 1.291; O -1.422 1.458 0.204; C -0.767 1.924 2.451; C 0.288 1.033 2.696; C 0.987 1.030 4.063; C 2.468 1.329 3.821; C 0.837 -0.375 4.652; C 0.431 2.045 5.053; O 0.766 0.184 1.890; H -3.619 4.656 2.440; H -3.058 3.289 3.399; H -1.903 4.494 2.804; H -3.140 4.856 0.028; H -2.240 3.588 -0.824; H -1.406 4.658 0.311; H -4.213 1.717 1.762; H -4.780 3.139 0.877; H -3.891 1.860 0.029; H -1.023 2.569 3.271; H 2.900 0.606 3.130; H 3.015 1.281 4.765; H 2.603 2.328 3.401; H -0.213 -0.612 4.836; H 1.245 -1.123 3.974; H 1.371 -0.436 5.603; H 0.986 1.970 5.990; H -0.622 1.862 5.278; H 0.535 3.069 4.689"}}, {"species": "thd", "name": "the neutral radical of the 2,2,6,6-tetramethyl-3,5-heptanedionato ligand", "formula": "C11H19O2", "smiles": "CC(C)(C)C(=O)C=C([O])C(C)(C)C", "spin": "doublet", "⟨S²⟩_in_ωB97M-V": 0.768}], "run_times": ["search over shapes, conformers and spins, with the learned potential OrbMol-v2, 3 runs (32 to 65 atoms): 176 to 1,392 s each on 4 vCPUs (AMD EPYC).", "PBE0-D3(BJ) relaxations and vibrations, in the DFT code (65 atoms): 195 s on one H200.", "single points in four functionals, with PBE0's charges and bond orders, in the DFT code (65 atoms): 89 s on one H200.", "PBE0-D3(BJ) relaxations and vibrations, in the DFT code, 2 runs (32 to 33 atoms): 229 to 1,588 s each on 16 vCPUs (AMD EPYC).", "single points in four functionals, with PBE0's charges and bond orders, in the DFT code, 2 runs (32 to 33 atoms): 104 to 477 s each on 16 vCPUs (AMD EPYC).", "PBE0 single points without and with spin–orbit coupling, in the DFT code (65 atoms): 138 s on 32 vCPUs (AMD EPYC).", "PBE0 single points without and with spin–orbit coupling, in the DFT code (33 atoms): 336 s on 16 vCPUs (AMD EPYC).", "PBE0 single points without and with spin–orbit coupling, in the DFT code (32 atoms): 446 s on 8 vCPUs (AMD EPYC).", "PBE0-D3(BJ) single points of the two unrelaxed fragments, in the DFT code (33 atoms): 44 s on 16 vCPUs (AMD EPYC)."]}